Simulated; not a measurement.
{"formula": "CeCo3B2", "space_group": "P6/mmm", "property": "sound speeds, the Debye temperature, and rough estimates of the thermal conductivity", "method": {"name": "Christoffel's equation for sound, starting from the crystal as relaxed in rVV10", "program": "VASP 6.6.1", "run_in": "rVV10", "by_quantity": ["Debye temperature, longitudinal speed of sound, transverse speed of sound: rVV10, from the elastic constants"], "in_general": "The elastic constants, from strained cells in the ground state's own method, give the speeds and the Debye temperature. Cahill's model gives the conductivity of a glass, and Slack's formula a rough one for the crystal, with no scattering calculated and the anharmonicity guessed from Poisson's ratio. In our test on 51 measured crystals, with r²SCAN's elastic constants, Slack's was typically off by a factor of 2.6, either way. The ground state's own program gives the stresses. Our own scripts fit the elastic constants to them, and apply the published formulas."}, "values": {"longitudinal_sound_speed_of_a_polycrystal_in_km/s": 6.44, "shear_sound_speed_of_a_polycrystal_in_km/s": 3.67, "Debye_mean_of_the_sound_speeds_in_km/s": 4.06, "highest_sound_speed_in_any_direction_in_km/s": 6.71, "lowest_sound_speed_in_any_direction_in_km/s": 3.27, "acoustic_impedance_of_a_polycrystal_in_MRayl": 53.6, "Debye_temperature_from_the_elastic_constants_in_K": 540, "least_lattice_thermal_conductivity_at_300_K_by_Cahill's_model_in_W/(m_K)": 1.25, "lattice_thermal_conductivity_at_300_K_by_Slack's_formula_in_W/(m_K)": null}, "structure": {"cell": {"a": 5.071, "c": 3.038}, "sites": [["Ce", "1a", 0, 0, 0], ["Co", "3g", 0.5, 0, 0.5], ["B", "2c", "1/3", "2/3", 0]], "relaxed_in": "rVV10", "starting_structure": "a measured one from the Crystallography Open Database"}, "notes_on_the_results": {"notes": ["Sound, from the elastic constants by VASP's rVV10: in a polycrystal 6.44 km/s lengthwise and 3.67 in shear, from a bulk modulus of 196 GPa, a shear modulus of 112 GPa and a density of 8.31 g/cm³. Its acoustic impedance is 53.6 MRayl.", "The three waves' speeds in km/s are 6.71, 4.11 and 3.63 along a; 5.72, 3.63 and 3.63 along c. Over all directions they range from 3.27 to 6.71.", "Debye temperature: 540 K, from a mean speed of 4.06 km/s, which is over the single crystal's directions and weights the slowest waves most.", "Cahill's model gives 1.25 W/(m K) at 300 K for the conductivity that its lattice would have as a glass, which is roughly the least that it could have.", "In rVV10 it is a metal, whose electrons carry and scatter heat, so Slack's estimate is left out."]}, "run_times": {"this_calculation": ["The learned potential PET-OMat, finite-difference Hessian to precondition DFT's relaxation, 4 runs (6 atoms): 1 to 9 s each on 4 vCPUs (Intel Xeon), summing to 19 s.", "VASP, rVV10 relaxation in a fixed cell for the elastic constants, 4 runs (6 atoms, 4,312 k-points): from 5.2 min (1 step) to 75 min (3 steps) on 16 vCPUs (AMD EPYC), summing to 2.5 h.", "Together these used 40 vCPU-hours."]}}